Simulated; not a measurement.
{"formula": "Mg6Pb2Ge", "space_group": "Immm", "property": "effective masses", "method": {"name": "r²SCAN without spin–orbit coupling or phonons, as the bare bands' conductivity masses, averaged over each edge's carriers at 300 K", "program": "The DFT code and BoltzTraP2 26.3.1", "known_error": "In our tests on two lead chalcogenides, of whose gaps spin–orbit coupling takes much, masses without it were about four times the measured ones or more."}, "notes": ["A carrier's mass is the harmonic mean over directions.", "The distance to the next band is the least at one k-point, among the states within 0.1 eV of the edge.", "Coordinates of k are in the reciprocal axes of the conventional cell.", "The remaining notes are on the crystal's structure and ground state.", "Without spin–orbit coupling, the gap in r²SCAN of a compound of Pb, Bi or Po can be far wider than the real one, as it is in PbTe and Bi₂Te₃.", "With spin–orbit coupling a gap in r²SCAN is usually too narrow, so it needn't be nearer the real one than the gap without."], "caution": "Some of these results are doubtful; see the notes after them.", "values": {"electron_mass_mₑ": 0.3, "electron_masses_by_direction_mₑ": {"along a": 0.19, "along b": 0.38, "along c": 0.42}, "electron_density_of_states_mass_mₑ": 0.48, "effective_density_of_conduction_states_at_300_K_per_cm3": 8.3e+18, "conduction_bottom_at": "zone-boundary point k = (0, 0, 1)", "distance_to_the_next_conduction_band_eV": 0.17, "hole_mass_mₑ": 0.23, "hole_masses_by_direction_mₑ": {"along a": 0.11, "along b": 0.34, "along c": 2.0}, "hole_density_of_states_mass_mₑ": 0.61, "effective_density_of_valence_states_at_300_K_per_cm3": 1.2e+19, "valence_top_at": "Γ", "distance_to_the_next_valence_band_eV": 0.0}, "structure": {"cell": {"a": 4.722, "b": 6.686, "c": 14.139}, "sites": [["Mg", "4g", 0, 0.2634, 0], ["Mg", "8l", 0, 0.2426, 0.3404], ["Pb", "4i", 0, 0, 0.1662], ["Ge", "2c", 0.5, 0.5, 0]], "relaxed_in": "r²SCAN", "starting_structure": "a calculated one, made by putting other elements into a structure from the Materials Project or the Crystallography Open Database and relaxing it with the learned potential PET-OMat"}, "ground_state": {"method": "r²SCAN", "program": "dft", "energy_above_hull_meV_per_atom": 12, "magnetic_order": "none"}, "notes_on_the_results": {"notes": ["Spin–orbit coupling, which is left out, takes much of HSE06's gap, so the real masses may be far from these, and even several times lighter.", "With spin–orbit coupling HSE06 leaves little or no gap, so the real crystal may be a semimetal without these band edges."]}, "run_times": {"this_property": ["r²SCAN single point with band energies, 2 runs (9 atoms, 120 k-points): 15 s (bands at 1 k-point) and 23 s (bands at 48 k-points) on 4 vCPUs (Intel Xeon).", "r²SCAN single point with band energies, 5 runs (9 atoms, 120 k-points): from 5 s (bands at 235 k-points) to 15 s (bands at 320 k-points) on 16 vCPUs, summing to 44 s.", "BoltzTraP2, band interpolation and Boltzmann transport (9 atoms, 5 bands, 779 irreducible k-points): 24 s on 4 vCPUs (AMD EPYC).", "Together these used 16 vCPU-minutes."]}}